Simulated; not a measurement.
{"formula": "RbKGa3", "space_group": "I4/mmm", "property": "refractive index and optical absorption", "method": {"name": "r²SCAN by independent particles, moved to HSE06's gap, without excitons, local fields, phonons or spin–orbit coupling", "program": "dft", "known_error": "In our tests on 54 crystals with direct gaps over 1.2 eV, it missed the refractive index measured below the gap by 3% on average, while Abbe numbers were about a quarter too high, and absorption near the edge was often only half the measured."}, "notes": ["Coordinates of k are in the reciprocal axes of the conventional cell."], "caution": "The crystal's structure or ground state is in some doubt; see the notes after the results.", "structure": {"cell": {"a": 6.127, "c": 15.174}, "sites": [["Rb", "4e", 0, 0, 0.3884], ["K", "4d", 0, 0.5, 0.25], ["Ga", "4e", 0, 0, 0.1345], ["Ga", "8i", 0.2933, 0, 0]], "relaxed_in": "r²SCAN", "starting_structure": "a calculated one from the Open Quantum Materials Database"}, "values": {"refractive_index_at_long_wavelengths": 3.96, "electronic_permittivity": 15.7, "refractive_index_at_589_nm": 4.33, "refractive_index_at_589_nm_by_polarisation": {"across c": 4.61, "along c": 3.76}, "birefringence_at_long_wavelengths": 0.322, "birefringence_at_589_nm": 0.849, "abbe_number": null, "onset_of_direct_absorption_at_1_per_μm_eV": 0.86, "onset_above_band_gap_eV": 0.28, "onset_of_direct_absorption_at_10_per_μm_eV": 1.3, "direct_absorption_at_589_nm_per_μm": 61, "efficiency_of_an_ideal_solar_cell_0.5_μm_thick_by_direct_absorption_percent": 14.4}, "ground_state": {"method": "r²SCAN", "program": "dft", "energy_above_hull_meV_per_atom": 2, "magnetic_order": "none"}, "notes_on_the_results": {"notes": ["Every transition is moved up by 0.19 eV, which makes the least direct gap 0.71 eV, as in HSE06. The band gap in HSE06 is 0.57 eV, and without phonons nothing is absorbed between the two.", "The transition across r²SCAN's least direct gap, at a point near k = (0.57, 0.43, 0), is forbidden or nearly so: its Kane energy 2|p|²/m is under 0.01 eV. The first transition at that point whose mean Kane energy is 1 eV or more lies 0.43 eV higher.", "Some polarisation reaches 1 per μm at 0.83 eV, and at 1.07 eV all of them do, a spread of 0.24 eV. By axis, it is first reached at 1.07 eV across c and 0.83 eV along c.", "Up to 8 eV, the mean ε₂, smoothed by 0.1 eV, has a peak of 25 at 2.1 eV.", "Light of 589 nm lies above the direct gap, so the index there is the real part of a complex one, which we haven't tested and which can change fast with the wavelength. The mean index doesn't rise from 656 nm to 486, where it is 5.11 and 3.24, so it has no Abbe number.", "Sunlight (AM1.5G) offers 63.7 mA/cm² above the band gap of 0.57 eV, of which a film 500 nm thick on a mirror, with no reflection at its front, absorbs 52.2 by direct transitions. With only the radiative loss of a perfect absorber with that gap, a film's efficiency would be 14.4%.", "The onsets share the error of HSE06's gap. In our tests on 27 semiconductors to which it gave under 1 eV, HSE06 missed the measured gap by 0.2 eV on average.", "The remaining notes are on the crystal's structure and ground state.", "In r²SCAN, a gap as narrow as this crystal's is often half the real one, or less."]}, "run_times": {"this_property": ["HSE06 single point with band energies (10 atoms, 75 k-points, bands at 7 k-points): 33 s on 16 vCPUs (Intel Xeon).", "r²SCAN single point with independent-particle optics (10 atoms, 147 k-points, 108 bands, k·p interpolation between the k-points): 85 s on 4 vCPUs (Intel Xeon).", "r²SCAN single point with independent-particle optics (10 atoms, 147 k-points, 1 k-point for the optics, 17 empty bands): 19 s on 4 vCPUs (Intel Xeon).", "Together these used 16 vCPU-minutes."]}}